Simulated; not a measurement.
{"formula": "AgMg2InTe4", "space_group": "I-42m", "property": "point defect", "of": {"defect": "Fe on Mg's site"}, "method": {"name": "DD-RSH-CAM supercell at one k-point, with the atoms held where r²SCAN+rVV10 left them after a search in PBEsol, and corrected for its size", "program": "VASP 6.6.1, with our DFT code for the band gap and the permittivities, and pydefect 0.10.1 for the correction", "known_error": "Only four levels of V to Ni in semiconductors were checked, which were 0.5 eV from measured ones on average and up to 1.2."}, "notes": ["Charges from +2 to −2 were calculated, in a supercell of 48 atoms whose images lie 12.1 Å apart. There, at one mean-value k-point, away from Γ, VASP relaxed 25 defect structures with PBEsol, and then, with r²SCAN+rVV10, the best at each charge that the defect held. A relaxation stops, often at its first step in the second functional, once it is predicted to gain under 4 meV more in the first or 8 meV in the second, and that gain is counted. One that runs out of steps may have up to 50 meV left. The size correction (after Kumagai and Oba) uses a static permittivity of 8.8 to 9.1 by axis.", "Where Fe has a partly filled d or f shell, its levels are less sure, since its structures and spins come from semilocal functionals, and a hybrid too can misplace such a shell.", "An electron that might trap itself beside it wasn't sought. Only the nearest neighbours are listed, so longer bonds may be left out.", "The remaining notes are on the crystal's structure and ground state.", "r²SCAN+rVV10 puts Cu's and Ag's filled d levels too high, so such a compound's gap is typically 0.6 to 1.1 eV too narrow, and can close.", "With spin–orbit coupling a gap in r²SCAN+rVV10 is usually too narrow, so it needn't be nearer the real one than the gap without."], "caution": "Some of these results are doubtful; see the notes after them.", "values": {"host_band_gap_eV": 2.53, "stable_charges": [0], "transition_levels": []}, "structure": {"cell": {"a": 6.484, "c": 12.718}, "sites": [["Ag", "2a", 0, 0, 0], ["Mg", "4d", 0, 0.5, 0.25], ["In", "2b", 0, 0, 0.5], ["Te", "8i", 0.2496, 0.2496, 0.1259]], "relaxed_in": "r²SCAN+rVV10", "starting_structure": "a calculated one from the Alexandria database"}, "ground_state": {"method": "r²SCAN+rVV10", "program": "our DFT code", "energy_above_hull_meV_per_atom": 9, "magnetic_order": "none"}, "notes_on_the_results": {"notes": ["VASP then ran DD-RSH-CAM on five of the defect's structures and on the perfect cell, with the atoms held. Those are the states that were stable in r²SCAN or might become so, with any other spin that lay lowest in PBEsol but that neither of the two could hold, and the hybrid hasn't tested any other charge. The valence-band top is the perfect cell's highest level, moved by r²SCAN's step from its k-point to the true top, and the gap of 2.5 eV is DD-RSH-CAM's by our DFT code. These values leave out spin–orbit coupling, which narrows the ground state's gap by 0.22 eV. DD-RSH-CAM's share of exact exchange falls from 100% at short range to 15% at long range, which is the inverse of the crystal's electronic permittivity, and is half way between at 0.4 Å.", "The defect is neutral at every Fermi level, with no level found in the gap. No positive state was found to be stable in the gap (though the crossing (+1/0) lies only 0.17 eV inside the valence band). No negative state was found to be stable in the gap.", "Counting from the valence-band top, the study from r²SCAN+rVV10's energies, in HSE06's gap of 2.1 eV, has (+1/0) at 0.55 eV; (0/−1) at 1.75 eV. That puts (+1/0) 1.51 eV and (0/−1) 0.30 eV below HSE06's conduction-band bottom.", "At a charge of 0, with four unpaired electrons and 98% of the atoms' spin on one Fe, it has 4 Te at 2.65 Å, where Mg had 4 Te at 2.78 Å.", "In DD-RSH-CAM some of the charge is in a band at a charge of +2, so that state is left out.", "At a charge of 0, DD-RSH-CAM leaves a force of 0.7 eV/Å, net of any in the perfect cell, on an atom, so that state might gain up to some tenths of an eV by relaxing."]}, "run_times": {"this_property": ["Our DFT code, r²SCAN DFPT permittivity and Born charges with their ground state (8 atoms, 75 k-points, 7×7×7 k-mesh for the density and further k-points of its own for the field's response): 47 s on 16 vCPUs (AMD EPYC).", "Our DFT code, RPA@r²SCAN dielectric matrix at one q-point with its ground state (8 atoms, 4 k-points, 1,115 empty bands, 150 eV screening cutoff): 26 s on 16 vCPUs (AMD EPYC).", "Our DFT code, DD-RSH-CAM single point (8 atoms, 32 k-points): 41 s on 16 vCPUs (AMD EPYC).", "Our DFT code, DD-RSH-CAM's screened stand-in single point with band energies (8 atoms, 32 k-points, bands at 1 k-point): 56 s on 16 vCPUs (AMD EPYC).", "Our DFT code, r²SCAN single point, 2 runs (8 atoms): 8 s (32 k-points) and 9 s (147 k-points) on 4 vCPUs.", "Our DFT code, r²SCAN single point with band energies, 3 runs (8 atoms): from 5 s (32 k-points, bands at 3 k-points) to 9 s (32 k-points, bands at 39 k-points) on 4 vCPUs, summing to 22 s.", "Our DFT code, HSE06 single point with band energies (8 atoms, 32 k-points, bands at 1 k-point): 38 s on 16 vCPUs (AMD EPYC).", "Our DFT code, r²SCAN DFPT Γ-point phonons, permittivity and Born charges with their ground state (8 atoms, 75 k-points, 7×7×7 k-mesh for the density and further k-points of its own for the field's response): 67 s on 16 vCPUs (AMD EPYC).", "pydefect, finite-size charge corrections, 30 runs: 2 to 3 s each on 4 vCPUs, summing to 67 s.", "Its runs, timed or not, include those on the perfect crystal, and the semilocal search for the defect's structures."]}}